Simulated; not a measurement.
{"formula": "MgScTiS4", "space_group": "Imma", "property": "magnetic moments under pressure", "method": {"name": "r²SCAN, from cells of slightly less and more volume with the shape and atoms relaxed, at 0 K", "program": "dft", "known_error": "In our tests of r²SCAN on three strongly magnetic metals, the net moment's fall with pressure was within 12% of the measured one in two of them, but three times too small in YFe₂, and in 29 crystals whose d ln m/d ln V was 1 or more, another meta-GGA found no magnetic order in half, and typically differed by a factor of two in the rest."}, "notes": ["The remaining notes are on the crystal's structure and ground state.", "Without a U, r²SCAN can turn an insulating sulfide or selenide with moments into a metal, as r²SCAN did GaV₄S₈ in our tests, though most such metals had no gap in HSE06 either.", "r²SCAN can give a metal moments that are too large, or that the real one lacks, and can choose the wrong order."], "caution": "Some of these results are doubtful; see the notes after them.", "structure": {"cell": {"a": 7.374, "b": 7.488, "c": 10.54}, "sites": [["Mg", "4e", 0, 0.25, 0.6259], ["Sc", "4a", 0, 0, 0], ["Ti", "4c", 0.25, 0.25, 0.25], ["S", "8h", 0, 0.0209, 0.2451], ["S", "8i", 0.2382, 0.25, 0.0127]], "relaxed_in": "r²SCAN", "starting_structure": "a calculated one from the Materials Project"}, "values": {"log_moment_slope_with_log_volume": 0.28, "hydrostatic_bulk_modulus_GPa": 76.9}, "ground_state": {"method": "r²SCAN", "program": "dft", "energy_above_hull_meV_per_atom": 44, "magnetic_order": "ferromagnetic", "kind_of_order_is_decided_in_this_method": false}, "notes_on_the_results": {"notes": ["With 2% less and more volume (steps of 0.02 in ln V), and the shape and atoms relaxed, in the same magnetic order, the pressure changes by +1.60 and −1.48 GPa, which is a bulk modulus of 76.9 GPa. Each 1% of volume changes a by 0.39%, b by 0.31% and c by 0.30%.", "The integral of the spin density's size, which is 0.17 μB per atom, changes by −0.56% when squeezed and by +0.55% when stretched, so d ln m/d ln V is 0.28. The net moment doesn't change.", "Its elastic constants didn't settle whether the structure is mechanically stable, and these results are for it with its symmetry kept.", "The remaining notes are on the crystal's structure and ground state.", "The magnetic order is undecided, since the lowest states are too close to rank with confidence."]}, "run_times": {"this_property": ["r²SCAN relaxation in a fixed cell, 6 runs (14 atoms, 300 k-points, spin-polarised): from 26 s (2 steps) to 41 s (4 steps) on 16 vCPUs (AMD EPYC), summing to 3.4 min."]}}